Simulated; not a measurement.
{"formula": "SrCaSn2P2", "space_group": "P4mm", "property": "plasma frequency and Fermi velocity", "method": {"name": "r²SCAN+rVV10", "program": "The DFT code and BoltzTraP2 26.3.1", "known_error": "In our tests on 28 metals, its plasma frequencies missed the measured ones by 13% in the median and were mostly too high, most of all in the magnets Fe and FeSn, at 1.7 and 2.6 times the measured."}, "notes": ["BoltzTraP2 interpolated the bands from 126 irreducible k-points. The sums over the Fermi surface are at 300 K, without spin–orbit coupling. The plasma frequency is Drude's, unscreened. All electrons are taken to have one mean free path λ, which isn't calculated. Correlations that make electrons heavier are left out."], "values": {"plasma_frequency_eV": 4.25, "rms_fermi_velocity_1e5_m_per_s": 8.43, "resistivity_times_mean_free_path_1e-16_ohm_m2": 25.7, "lowest_plasma_frequency_eV": 1.9, "highest_plasma_frequency_eV": 5.03, "resistivity_times_mean_free_path_along_best_axis_1e-16_ohm_m2": 19.3, "resistivity_times_mean_free_path_along_worst_axis_1e-16_ohm_m2": 76.8}, "structure": {"cell": {"a": 4.266, "c": 8.847}, "sites": [["Sr", "1a", 0, 0, 0], ["Ca", "1b", 0.5, 0.5, 0.3262], ["Sn", "1a", 0, 0, 0.616], ["Sn", "1b", 0.5, 0.5, 0.7175], ["P", "1a", 0, 0, 0.3393], ["P", "1b", 0.5, 0.5, 0.9965]], "relaxed_in": "r²SCAN+rVV10", "starting_structure": "a calculated one from the Open Quantum Materials Database"}, "ground_state": {"method": "r²SCAN+rVV10", "program": "dft", "energy_above_hull_meV_per_atom": 13, "magnetic_order": "none"}, "notes_on_the_results": {"notes": ["The plasma frequency is 5.03 eV in the ab plane and 1.90 along c, with a root mean square of 4.25. On their own k-mesh, these sums have 0.26 states per eV and atom at the Fermi level.", "The resistivity times λ is 19.3 × 10⁻¹⁶ Ω m² in the ab plane and 76.8 along c, with a harmonic mean of 25.7."]}, "run_times": {"this_property": ["r²SCAN+rVV10 single point with band energies, 2 runs (6 atoms, 294 k-points): 13 s (bands at 126 k-points) and 16 s (bands at 60 k-points) on 4 vCPUs (AMD EPYC).", "r²SCAN+rVV10 single point with band energies (6 atoms, 294 k-points, bands at 320 k-points): 10 s on 16 vCPUs (AMD EPYC).", "BoltzTraP2, band interpolation and Boltzmann transport, 2 runs (6 atoms, 2 bands): 4 s (60 irreducible k-points) and 4 s (126 irreducible k-points) on 4 vCPUs (AMD EPYC).", "Together these used 5.1 vCPU-minutes."]}}